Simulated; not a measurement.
{"formula": "KRuCl4", "space_group": "P-1", "property": "effective masses", "method": {"name": "r²SCAN+rVV10 without spin–orbit coupling or phonons, as the bare bands' conductivity masses, averaged over each edge's carriers at 300 K", "program": "The DFT code and BoltzTraP2 26.3.1"}, "notes": ["A carrier's mass is the harmonic mean over directions.", "The distance to the next band is the least at one k-point, among the states within 0.1 eV of the edge.", "The moments are held in their order, which a real crystal may have lost at 300 K. Another order, even of nearly the same energy, can halve or double a heavy mass.", "Values are capped at 50 mₑ. A heavier mass is only rough, and the interpolation's noise can make it far too light.", "The remaining notes are on the crystal's structure and ground state.", "Without a U, the gap in r²SCAN+rVV10 of a compound with moments on an open d shell can be several times too narrow.", "r²SCAN+rVV10 can choose the wrong magnetic order, or give one to a crystal that really has none."], "caution": "Some of these results are doubtful; see the notes after them.", "structure": {"cell": {"a": 6.073, "b": 6.848, "c": 7.935, "alpha": 101.02, "beta": 102.82, "gamma": 108.79}, "sites": [["K", "2i", 0.234, 0.1352, 0.3628], ["Ru", "2i", 0.3181, 0.5983, 0.1076], ["Cl", "2i", 0.0145, 0.7422, 0.017], ["Cl", "2i", 0.2354, 0.6061, 0.3831], ["Cl", "2i", 0.3725, 0.0603, 0.7605], ["Cl", "2i", 0.399, 0.5679, 0.8274]], "relaxed_in": "r²SCAN+rVV10", "starting_structure": "a calculated one from the Alexandria database"}, "values": {"electron_mass_mₑ": 8.8, "electron_masses_by_direction_mₑ": {"at 11° from [110]": 3.7, "at 4° from [1−10]": 15, "normal to the ab plane": "over 50"}, "electron_density_of_states_mass_mₑ": 7.1, "effective_density_of_conduction_states_at_300_K_per_cm3": 4.7e+20, "distance_to_the_next_conduction_band_of_its_spin_eV": 0.01, "hole_mass_mₑ": 13, "hole_masses_by_direction_mₑ": {"along [1−10]": 6.4, "at 6° from [110]": 14, "normal to the ab plane": "over 50"}, "hole_density_of_states_mass_mₑ": 9.4, "effective_density_of_valence_states_at_300_K_per_cm3": 7.2e+20, "distance_to_the_next_valence_band_of_its_spin_eV": 0.01}, "ground_state": {"method": "r²SCAN+rVV10", "program": "dft", "energy_above_hull_meV_per_atom": 19, "magnetic_order": "antiferromagnetic"}, "notes_on_the_results": {"notes": ["Electrons: 3.67 mₑ at 11° from [110], 14.9 at 4° from [1−10] and 3700 normal to the ab plane, with a harmonic mean of 8.82. Their density-of-states mass, with all bands and valleys, is 7.09 mₑ. At the edge's own wavevector, the next band of its spin lies 0.22 eV higher. Among the states within 0.1 eV of the edge, that vertical distance falls to about 0.01 eV.", "Holes: 6.41 mₑ along [1−10], 13.6 at 6° from [110] and 1200 normal to the ab plane, with a harmonic mean of 13.0. Their density-of-states mass, with all bands and valleys, is 9.36 mₑ. At the edge's own wavevector, the next band of its spin lies 0.04 eV lower. Among the states within 0.1 eV of the edge, that vertical distance falls to about 0.01 eV.", "The gap of these bands, 0.54 eV, is well under HSE06's, 1.95, so their edges may be other states than the real ones, or have other shapes.", "The magnetic cell is twice as large as the crystal's primitive cell. That folds the bands, so the next band can be the same one, brought from another wavevector.", "The remaining notes are on the crystal's structure and ground state.", "The crystal's relaxation began in space group C2/c with 12 atoms in the primitive cell, and didn't keep that symmetry.", "The ground state leaves out spin–orbit coupling, which is strong on Ru, and can change or remove the moments, and with them the order and any gap."], "on_the_method": {"known_error": "We have no test on magnets or on bands as narrow as its electrons' and holes', whose masses depend strongly on the functional, and whose real carriers often hop as small polarons."}}, "run_times": {"this_property": ["r²SCAN+rVV10 single point with band energies, 4 runs (24 atoms, 72 k-points, spin-polarised): from 64 s (bands at 58 k-points) to 3.8 min (bands at 302 k-points) on 16 vCPUs (Intel Xeon), summing to 8.7 min.", "r²SCAN+rVV10 single point with band energies (24 atoms, 72 k-points, bands at 1 k-point, spin-polarised): 2.1 min on 4 vCPUs (Intel Xeon).", "BoltzTraP2, band interpolation and Boltzmann transport (24 atoms, 16 bands, 320 irreducible k-points): 5 s on 4 vCPUs (AMD EPYC).", "Together these used 2.5 vCPU-hours."]}}